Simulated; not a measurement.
{"formula": "Na3TlF6", "space_group": "R-3", "property": "spin–orbit splittings at the band edges", "method": {"name": "r²SCAN with spin–orbit coupling", "program": "dft", "known_error": "In our tests on 11 semiconductors with no atom heavier than tellurium, r²SCAN's split-off energies were typically 5% under the measured ones (in Carrier and Wei, arXiv:cond-mat/0403409), while its gaps are usually too narrow, and its spin splittings have had only one test against measurement (Sakano et al., arXiv:1205.3005)."}, "notes": ["The bands, and so the gap, were made self-consistent with spin–orbit coupling, with no atom moved.", "The crystal has an inversion, which with time reversal keeps every level twofold, so no band's spins are split.", "Coordinates of k are in the reciprocal axes of the conventional cell.", "The remaining notes are on the crystal's structure and ground state.", "The gap of a halide in r²SCAN is typically 25 to 35% too narrow, by our tests."], "values": {"r²SCAN_gap_without_the_coupling_eV": 4.29, "r²SCAN_gap_with_the_coupling_eV": 4.28, "valence_top_at": "zone-boundary point k = (0.5, 0, 0.5)", "conduction_bottom_at": "Γ", "valence_spin_splitting_meV": 0, "valence_spin_splitting_coefficient_α_eV_Å": 0, "conduction_spin_splitting_meV": 0, "conduction_spin_splitting_coefficient_α_eV_Å": 0}, "structure": {"cell": {"a": 5.757, "c": 15.432}, "sites": [["Na", "3a", 0, 0, 0], ["Na", "6c", 0, 0, 0.2948], ["Tl", "3b", 0, 0, 0.5], ["F", "18f", 0.0319, 0.3892, 0.2569]], "relaxed_in": "r²SCAN", "starting_structure": "a calculated one from the Open Quantum Materials Database"}, "ground_state": {"method": "r²SCAN", "program": "dft", "energy_above_hull_meV_per_atom": 13, "magnetic_order": "none"}, "notes_on_the_results": {"notes": ["Without the coupling, neither edge is a threefold level that lies clear of the other bands, so no split-off energy is given.", "The remaining notes are on the crystal's structure and ground state.", "Another structure of this formula, one built by analogy with a form of Na₃AlF₆, in space group P2_1/c, lies 6 meV per atom below the crystal."]}, "run_times": {"this_property": ["r²SCAN+SOC single point with band energies (10 atoms, 4×4×4 k-mesh, with a search for the band edges over many further k-points): 3 s on 16 vCPUs (AMD EPYC)."]}}